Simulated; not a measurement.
{"conductor": "ScAl (CsCl type)", "space_group": "Pm-3m (221)", "shape": "a free-standing wire along [100]", "atoms_in_the_bare_cut's_repeat": "Al3Sc2", "nominal_diameter_nm_at_r²SCAN's_lattice": 0.6, "series": ["The wires of ScAl (CsCl type) along [100]"], "about": "The ballistic conductance counts the channels that are open along the current, with the atoms at rest. It's the most that this perfect periodic structure could pass, with ideal contacts, and isn't a resistivity: a real line conducts far less once it's longer than a mean free path, and roughness can scatter its surface's states most.", "method": "Plane-wave PAW DFT in VASP, in r²SCAN, PBEsol and RPBE, at 450 eV, with the datasets Al and Sc_sv, about 11 Å of vacuum and no dipole correction. The structure is r²SCAN's, and in PBEsol and RPBE it's scaled evenly to that method's own bulk volume, without being relaxed again. The self-consistent run, which gives the work function, has a Gaussian smearing of 0.06 eV, and k-points that span 60 Å or more. In its fixed potential we took the bands and their slopes at 89 k-points in r²SCAN, on a mesh that is 6 times as fine near the Fermi level. Our own script then continued each level linearly across its cell of that mesh, found the chemical potential at 300 K, and averaged the number of open channels over the electrons' energies. The bulk's values are calculated likewise, along the same direction. The nominal diameter and cross-section are those of a cylinder that holds the conductor's atoms at the bulk's mean volume for an atom. The excess energy is at 0 K, over as much of the bulk crystal as its atoms make, with the rest as Al metal. That is a lower bound, as the conductor may form a richer compound before it can stand beside that element. 1 fΩ m² is 10⁻¹⁵ Ω m², and one quantum is 77.5 µS.", "structure_found_by": "Of the round cuts of about this diameter through the crystal, we took the one that breaks the fewest bonds for its girth and keeps near the formula, by a count of bonds and not by DFT. It keeps r²SCAN's bulk lattice along its axis, in the shortest repeat. PBEsol relaxed all its atoms, both as cut and from a shaken start with no symmetry. The shaken one ended no lower, to within 4 meV, so r²SCAN then relaxed the other. Longer repeats and other packings weren't searched, so it needn't be the lowest form, and a real wire might reconstruct or break up. r²SCAN's relaxation has 0.1 eV of smearing, and k-points that span 80 Å or more. With those it also tried a start with parallel moments and one with mixed signs. The cell is 0.017 eV lower with moments, so it was relaxed again with them. r²SCAN's final run at that structure had a largest moment of 0.08 μB and a conductance along [100] of 0.668 per fΩ m². It started from the relaxation's moments on the atoms, which needn't restart the relaxation's state. Another start ended 19 meV lower, with a largest moment of 0.17 μB and a conductance along [100] of 0.303 per fΩ m². We then relaxed it once more, from that other start, with the final run's settings, and with each stage taking the last one's density. It then lay 19 meV below the first of those two states. The results are all at this last structure, where the other methods start from its moments, and take a start from larger ones only if it ends over 3 meV lower. Another magnetic order may be lower still.", "tests": "Our sums gave free electrons' exact conductance within 1% in one, two and three dimensions, but they can miscount at a node or a small gap, usually upwards, unless the mesh there is very fine. Several metals' bulk conductances are within about 1% of those that a second code, our DFT code, gave by another method, and CoSi's and CuAl2's within 3%. A finer mesh moved most tested bulks' by at most about 1%. In six wires, of Cu, Ru, Mo, NiAl, CoSi and NbAs, a cutoff of 600 eV, 5 Å more vacuum or denser k-points in the self-consistent run moved r²SCAN's conductance by at most 1.3%, its excess energy by 0.2% and its work function by 0.09 eV (2%). Two other settings matter more. ", "lab_check": "The conductance hasn't been checked against measurements. The work functions missed our check, on 24 clean faces of ten elements, in films of 1.5 nm or more, against Derry, Kern and Worth's recommended values (as arXiv:1902.07811 quotes them). On average r²SCAN's were 0.28 eV (5.9%) off, PBEsol's 0.20 eV (4.2%) and RPBE's 0.41 eV (8.7%), mostly too low, where our mark was 5%. Their changes between faces were 38 to 43% off, against a mark of 35%, though about 89% had the right sign.", "doubts": ["Some of these results are doubtful; see the notes after them."], "results": {"r²SCAN": {"ballistic_conductance_along": {"[100]": {"in_quanta_of_2e2_over_h": 1.1, "per_area_of_the_cross_section_per_fOhm_m2": 0.3, "the_bulk's_per_fOhm_m2": 0.379, "over_the_bulk's": 0.791, "quanta_with_the_chemical_potential_shifted_by_eV": {"-0.2": 1.44, "-0.1": 1.51, "+0.1": 1.8, "+0.2": 2.26}, "percent_in_the_up_spin": 48, "conductivity_over_the_bulk's_if_all_states_had_one_lifetime": 0.787}}, "density_of_states_at_the_chemical_potential_per_eV_and_atom_of_the_conductor": 0.265, "the_bulk's_density_of_states": 0.358, "work_function_eV": 3.68, "excess_energy_eV_per_atom": 1.25, "excess_energy_per_nominal_surface_J_m2": 1.57, "moments_in_the_atoms'_spheres_muB": {"least": -0.02, "most": 0.17, "sum": 0.16}}, "PBEsol": {"lengths_scaled_by": 0.992, "ballistic_conductance_along": {"[100]": {"in_quanta_of_2e2_over_h": 2.86, "per_area_of_the_cross_section_per_fOhm_m2": 0.792, "the_bulk's_per_fOhm_m2": 0.372, "over_the_bulk's": 2.13, "quanta_with_the_chemical_potential_shifted_by_eV": {"-0.2": 0.425, "-0.1": 2.12, "+0.1": 2.16, "+0.2": 2.95}, "percent_in_the_up_spin": 42, "conductivity_over_the_bulk's_if_all_states_had_one_lifetime": 1.42}}, "density_of_states_at_the_chemical_potential_per_eV_and_atom_of_the_conductor": 1.12, "the_bulk's_density_of_states": 0.38, "work_function_eV": 3.66, "excess_energy_eV_per_atom": 1.276, "excess_energy_per_nominal_surface_J_m2": 1.63, "moments_in_the_atoms'_spheres_muB": {"least": 0.0, "most": 0.05, "sum": 0.11}}, "RPBE": {"lengths_scaled_by": 1.011, "ballistic_conductance_along": {"[100]": {"in_quanta_of_2e2_over_h": 2.81, "per_area_of_the_cross_section_per_fOhm_m2": 0.747, "the_bulk's_per_fOhm_m2": 0.379, "over_the_bulk's": 1.97, "quanta_with_the_chemical_potential_shifted_by_eV": {"-0.2": 0.977, "-0.1": 1.92, "+0.1": 2.23, "+0.2": 2.96}, "percent_in_the_up_spin": 44, "conductivity_over_the_bulk's_if_all_states_had_one_lifetime": 1.28}}, "density_of_states_at_the_chemical_potential_per_eV_and_atom_of_the_conductor": 1.15, "the_bulk's_density_of_states": 0.407, "work_function_eV": 3.55, "excess_energy_eV_per_atom": 1.083, "excess_energy_per_nominal_surface_J_m2": 1.33, "moments_in_the_atoms'_spheres_muB": {"least": 0.0, "most": 0.08, "sum": 0.14}}}, "agreement_on_the_conductance_per_area": {"[100]": {"range_across_methods_as_percent_of_their_mean": 80, "it_is": "above the bulk's in some methods, and below it in others"}}, "inside_the_wire": {"about": "In r²SCAN. The shares of the conductance along [100] weigh each state by its projections on the atoms' spheres, which favour d orbitals.", "a_bond_joins_atoms_of_the_ideal_cut_within_A": 3.51, "percent_of_the_bulk's_bonds_lost": 49, "mean_change_in_a_bond's_length_percent": -2.7, "widest_distance_across_between_nuclei_A": 5.0, "percent_of_atoms_that_lost_a_bond": 100, "percent_of_the_conductance_on_those": 100}, "structure_in_r²SCAN": {"repeat_A": [[3.3735, 0.0, 0.0]], "currents'_directions": {"[100]": [1.0, 0.0, 0.0]}, "atoms_A": [["Sc", 1.687, 5.597, 7.902], ["Al", 0.0, 3.791, 6.351], ["Al", 0.0, 3.52, 9.058], ["Sc", 1.687, 1.823, 7.577], ["Al", 0.0, 6.519, 5.917]], "their_moments_muB": [-0.01, 0.0, 0.02, 0.17, -0.02]}, "notes_on_the_results": {"doubts": ["It has moments in r²SCAN, unlike the bulk in these runs. r²SCAN tends to overestimate a metal's moments, so they may be too large or spurious.", "The methods differ by over half on the largest moment, which is part of their spread.", "In r²SCAN two starts ended in different states of the spins, and this is the lowest that we found.", "In r²SCAN the conductance changes by over half within 0.1 eV of the chemical potential, so a small error in the levels would move it much."]}, "run_times": ["r²SCAN relaxation of a bulk crystal, in VASP, 4 runs (1 to 2 atoms): 12 to 28 s each on 16 vCPUs (AMD EPYC, Intel Xeon).", "r²SCAN bands of a bulk crystal, in VASP (2 atoms): 175 s on 16 vCPUs (Intel Xeon).", "PBEsol relaxation of a bulk crystal, in VASP, 4 runs (1 to 2 atoms): 6 to 12 s each on 16 vCPUs (AMD EPYC, Intel Xeon).", "PBEsol bands of a bulk crystal, in VASP (2 atoms): 83 s on 16 vCPUs (AMD EPYC).", "RPBE relaxation of a bulk crystal, in VASP, 4 runs (1 to 2 atoms): 6 to 14 s each on 16 vCPUs (AMD EPYC, Intel Xeon).", "RPBE bands of a bulk crystal, in VASP (2 atoms): 83 s on 16 vCPUs (Intel Xeon).", "PBEsol relaxation of a wire, in VASP, 2 runs (5 atoms): 48 to 73 s each on 16 vCPUs (AMD EPYC).", "r²SCAN relaxation of a wire, in VASP, 2 runs (5 atoms): 147 to 353 s each on 16 vCPUs (AMD EPYC).", "r²SCAN single point of a wire, in VASP, 5 runs (5 atoms): 204 to 353 s each on 16 vCPUs (AMD EPYC, Intel Xeon).", "r²SCAN bands of a wire, in VASP, 2 runs (5 atoms): 822 to 2,353 s each on 16 vCPUs (AMD EPYC, Intel Xeon).", "r²SCAN single point of a bulk crystal, in VASP, 2 runs (1 to 2 atoms): 20 to 26 s each on 16 vCPUs (AMD EPYC).", "PBEsol bands of a wire, in VASP, 2 runs (5 atoms): 365 to 396 s each on 16 vCPUs (AMD EPYC).", "PBEsol single point of a wire, in VASP, 2 runs (5 atoms): 56 to 65 s each on 16 vCPUs (AMD EPYC, Intel Xeon).", "PBEsol single point of a bulk crystal, in VASP, 2 runs (1 to 2 atoms): 5 to 15 s each on 16 vCPUs (AMD EPYC).", "RPBE bands of a wire, in VASP, 2 runs (5 atoms): 220 to 221 s each on 16 vCPUs (AMD EPYC).", "RPBE single point of a wire, in VASP, 2 runs (5 atoms): 47 to 146 s each on 16 vCPUs (AMD EPYC).", "RPBE single point of a bulk crystal, in VASP, 2 runs (1 to 2 atoms): 12 to 37 s each on 16 vCPUs (AMD EPYC).", "r²SCAN relaxation and then bands of a wire, in VASP (5 atoms): 1,057 s on 16 vCPUs (Intel Xeon)."]}